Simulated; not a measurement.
{"formula": "LaAg5Se4", "space_group": "Immm", "property": "Bader charges", "method": {"name": "r²SCAN, with Bader's analysis of the density", "program": "our DFT code", "known_error": "In our tests on over 100 crystals, our DFT code's and VASP's mean charges of an element differed by 0.01 e in the median, and by about 0.3 e at most, in perchlorates, where our DFT code's match a calculation with all the electrons."}, "notes": ["Sites are numbered by element in the order of the structure's list, and are given only where an element's atoms differ by 0.05 e or more.", "A Bader charge is not an oxidation state: in a salt it's usually smaller, and in an alloy it also counts how the atoms share the space.", "Our own script averages the atoms' charges, and gives any maximum of the density on a bond between two like atoms of a non-metal or metalloid to those atoms.", "Electrons between the atoms, as in an electride, count as an atom's unless the density has a maximum there.", "The remaining notes are on the crystal's structure and ground state.", "r²SCAN puts Cu's and Ag's filled d levels too high, so such a compound's gap is typically 0.6 to 1.1 eV too narrow, and can close."], "structure": {"cell": {"a": 4.337, "b": 7.828, "c": 14.386}, "sites": [["Ag", "2a", 0, 0, 0], ["Ag", "8l", 0, 0.2132, 0.3174], ["La", "2d", 0.5, 0, 0.5], ["Se", "4h", 0, 0.271, 0.5], ["Se", "4j", 0.5, 0, 0.2866]], "relaxed_in": "r²SCAN", "starting_structure": "a calculated one from the Alexandria database"}, "values": {"mean_charges_e": {"Ag": 0.31, "La": 1.82, "Se": -0.85}, "charges_of_unlike_sites_e": {"Ag1": 0.4, "Ag2": 0.29, "Se1": -0.93, "Se2": -0.77}, "mean_basin_volumes_Å3": {"Ag": 22.3, "La": 21.8, "Se": 27.7}}, "ground_state": {"method": "r²SCAN", "program": "our DFT code", "energy_above_hull_meV_per_atom": 52, "magnetic_order": "none"}, "run_times": {"this_property": ["Our DFT code, r²SCAN single point with Bader charges (10 atoms, 432 k-points): 39 s on 4 vCPUs (AMD EPYC)."]}}